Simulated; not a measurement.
{"material": "amorphous Co₈₀P₁₂W₈", "nominal_atomic_percent": {"Co": 80, "P": 12, "W": 8}, "how_its_cells_were_made": "The learned potential PET-OMat-S 1.0 cooled 4 melts of about 100 atoms (starting temperature 1900 to 2200 K) at 21 to 25 K/ps, with its pressure corrected to DFT's, to 45% of their starting temperature, and then to 300 K in a few ps. VASP, in r²SCAN at one k-point, with collinear spin from a ferromagnetic start, then relaxed each glass's atoms and volume at 0 K. So fast a quench leaves more disorder than a real glass has, and the composition may really crystallise or unmix.", "cell": "Number 1 of 4. One cell's values scatter about the glass's.", "atoms_in_the_cell": {"Co": 80, "P": 12, "W": 8}, "structure": {"method": "A learned potential's quench, relaxed in r²SCAN by VASP.", "cubic_cell_side_angstrom": 10.399, "positions_angstrom": {"Co": [[7.02, 2.96, 3.55], [9.84, 3.6, 6.52], [3.15, 6.81, 2.42], [2.37, 0.67, 0.6], [5.59, 9.57, 9.1], [6.04, 1.58, 9.24], [4.54, 6.23, 0.46], [3.59, 2.47, 1.6], [7.89, 5.08, 7.76], [7.12, 9.95, 5.01], [1.16, 5.22, 2.99], [9.93, 3.24, 9.05], [7.75, 8.3, 2.47], [5.36, 3.96, 4.93], [7.43, 3.95, 5.75], [3.13, 9.1, 6.48], [9.22, 6.18, 2.45], [9.0, 5.53, 10.07], [1.16, 1.12, 9.01], [2.64, 1.22, 4.07], [9.58, 9.82, 6.02], [5.54, 7.25, 2.41], [1.48, 3.93, 5.19], [0.52, 9.43, 10.28], [7.3, 0.2, 7.46], [7.16, 7.54, 8.36], [0.24, 7.35, 9.03], [10.32, 4.17, 1.14], [0.66, 6.63, 1.01], [6.1, 5.66, 9.26], [10.33, 5.86, 5.15], [9.33, 7.13, 7.0], [3.29, 4.12, 3.63], [4.84, 2.08, 3.56], [8.87, 7.85, 0.28], [4.16, 8.76, 0.6], [8.04, 3.95, 1.75], [7.12, 5.43, 3.56], [0.98, 9.52, 7.73], [7.22, 6.03, 1.15], [9.02, 7.9, 4.5], [1.67, 3.37, 7.63], [7.86, 2.5, 7.64], [2.47, 7.35, 10.19], [4.51, 7.53, 8.63], [0.85, 0.31, 2.48], [8.84, 10.2, 1.22], [8.78, 1.07, 9.38], [6.61, 7.49, 4.72], [2.24, 1.08, 6.89], [7.22, 0.74, 2.97], [1.87, 3.05, 10.28], [0.09, 1.67, 0.61], [3.66, 2.53, 5.83], [5.82, 5.95, 6.79], [2.7, 4.84, 1.1], [9.23, 9.2, 8.41], [9.26, 10.16, 3.7], [5.98, 2.23, 1.32], [6.2, 10.02, 1.17], [5.59, 8.69, 6.67], [10.02, 1.32, 7.34], [4.65, 0.12, 4.92], [4.71, 3.7, 10.18], [3.47, 2.14, 8.81], [3.52, 4.84, 6.23], [3.04, 9.83, 8.98], [2.11, 8.94, 3.74], [1.41, 5.88, 7.06], [1.18, 5.14, 9.56], [2.43, 6.36, 4.73], [6.12, 1.81, 5.73], [9.34, 1.91, 2.7], [3.86, 10.31, 2.48], [4.24, 8.29, 4.3], [6.29, 7.79, 0.14], [10.21, 8.53, 2.21], [0.43, 1.7, 4.86], [4.76, 5.98, 4.25], [0.92, 7.99, 5.82]], "P": [[1.35, 10.13, 5.42], [2.26, 7.69, 8.0], [7.78, 8.55, 6.49], [5.82, 9.37, 3.27], [0.67, 7.25, 3.68], [10.02, 5.29, 8.05], [8.09, 5.98, 5.54], [4.55, 0.72, 0.17], [7.62, 9.58, 9.84], [8.04, 1.83, 0.95], [4.08, 7.1, 6.17], [2.09, 8.92, 1.51]], "W": [[4.74, 0.6, 7.33], [1.35, 2.78, 2.62], [7.27, 3.62, 9.83], [8.45, 1.71, 5.25], [3.49, 5.17, 8.66], [9.47, 3.95, 3.94], [5.3, 4.52, 2.14], [5.48, 3.52, 7.61]]}}, "density": {"method": "The volume that VASP's r²SCAN gave after the learned potential's quench.", "known_error": "Against 31 measured amorphous metals it was 3% high on average, and its root-mean-square error in a change was 9%.", "g_per_cm3": 9.68}}